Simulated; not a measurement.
{"formula": "HgMn5Cl12", "space_group": "C2/m", "property": "effective masses", "method": {"name": "r²SCAN+U+rVV10 without spin–orbit coupling or phonons, as the bare bands' conductivity masses, averaged over each edge's carriers at 300 K", "program": "The DFT code and BoltzTraP2 26.3.1"}, "notes": ["The layers lie in the ab plane.", "A carrier's mass is the harmonic mean over directions.", "The distance to the next band is the least at one k-point, among the states within 0.1 eV of the edge.", "A density-of-states mass is that of one band with both spins which would hold as many carriers.", "Spin–orbit coupling splits a degenerate valence top, and can make the holes' density-of-states mass lighter.", "The moments are held in their order, which a real crystal may have lost at 300 K. Another order, even of nearly the same energy, can halve or double a heavy mass.", "Values are capped at 50 mₑ. A heavier mass is only rough, and the interpolation's noise can make it far too light.", "The calculated cell is nearly 3 copies of a smaller one. That folds the bands, so the next band can be the same one, brought from another wavevector.", "These masses can depend strongly on the U, and with the same U two codes differed by a quarter in one of our tests. Real carriers in such a crystal may hop as small polarons, which are left out.", "The remaining notes are on the crystal's structure and ground state.", "In our tests on five chlorides and bromides, the gap in r²SCAN with a U was up to 1.5 eV too narrow.", "r²SCAN+U+rVV10 can choose the wrong magnetic order, or give one to a crystal that really has none."], "caution": "Some of these results are doubtful; see the notes after them.", "values": {"electron_mass_mₑ": 2.6, "electron_masses_by_direction_mₑ": {"along a": 1.9, "along b": 1.9, "normal to the ab plane": 13}, "electron_mass_within_layers_mₑ": 1.9, "electron_density_of_states_mass_mₑ": 1.6, "effective_density_of_conduction_states_at_300_K_per_cm3": 5.3e+19, "distance_to_the_next_conduction_band_of_its_spin_eV": 1.42, "distance_to_the_conduction_bottom_of_the_other_spin_eV": 0.08, "hole_mass_mₑ": 3.3, "hole_masses_by_direction_mₑ": {"along a": 2.2, "along b": 2.2, "normal to the ab plane": "over 50"}, "hole_mass_within_layers_mₑ": 2.2, "hole_density_of_states_mass_mₑ": 4.7, "effective_density_of_valence_states_at_300_K_per_cm3": 2.5e+20, "distance_to_the_next_valence_band_of_its_spin_eV": 0.0, "distance_to_the_valence_top_of_the_other_spin_eV": 0.04}, "structure": {"cell": {"a": 6.452, "b": 11.177, "c": 11.825, "beta": 79.53}, "sites": [["Hg", "2a", 0, 0, 0], ["Mn", "2d", 0, 0.5, 0.5], ["Mn", "4g", 0, 0.3333, 0], ["Mn", "4h", 0, 0.1667, 0.5], ["Cl", "4i", 0.2057, 0, 0.3816], ["Cl", "4i", 0.3905, 0, 0.8767], ["Cl", "8j", 0.2063, 0.3335, 0.3818], ["Cl", "8j", 0.1336, 0.1747, 0.1233]], "relaxed_in": "r²SCAN+U+rVV10 (U = 1.7 eV on Mn)", "starting_structure": "a calculated one from the Alexandria database"}, "ground_state": {"method": "r²SCAN+U+rVV10", "program": "dft", "energy_above_hull_meV_per_atom": 9, "magnetic_order": "ferrimagnetic", "kind_of_order_is_decided_in_this_method": false}, "notes_on_the_results": {"notes": ["Holes: 2.21 mₑ along a, 2.22 along b and 850 normal to the ab plane, with a harmonic mean of 3.32. Within the layers the mass runs from 2.21 mₑ along a to 2.22 along b, with a harmonic mean of 2.22. Their density-of-states mass, that of one band with both spins which would hold as many carriers as all their valleys do, is 4.67 mₑ. Two bands of one spin meet at the edge, to within 5 meV. The other spin's edge lies about 0.04 eV lower.", "The remaining notes are on the crystal's structure and ground state.", "The magnetic order is undecided, since the lowest states are too close to rank with confidence."], "on_the_method": {"known_error": "We have no test on magnets or on bands as narrow as its holes', whose masses depend strongly on the functional and the U, and whose real carriers often hop as small polarons."}}, "run_times": {"this_property": ["r²SCAN+U+rVV10 single point with band energies, 5 runs (18 atoms, 96 k-points, spin-polarised): from 25 s (bands at 47 k-points) to 73 s (bands at 287 k-points) on 16 vCPUs, summing to 3.8 min.", "BoltzTraP2, band interpolation and Boltzmann transport (18 atoms, 12 bands, 566 irreducible k-points): 6 s on 4 vCPUs (AMD EPYC).", "Together these used 61 vCPU-minutes."]}}